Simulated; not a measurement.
{"formula": "HgPuSnCl6", "space_group": "P312", "property": "band gap", "method": {"name": "HSE06, without phonons or spin–orbit coupling", "program": "dft", "known_error": "We have no test on such magnets, and in our tests on four magnetic dioxides of actinides HSE06 missed the measured gap by 0.3 eV on average."}, "notes": ["Whether the gap is direct is judged in the zone of the magnetic cell, which is twice as large as the crystal's primitive cell and folds its bands.", "HSE06 with spin–orbit coupling isn't set up here for magnets.", "Spin–orbit coupling, which is left out, splits a partly filled f shell, and may change this gap markedly.", "The remaining notes are on the crystal's structure and ground state.", "A partly filled 5f shell has several states in r²SCAN, and a calculation can end in one that is up to 0.1 eV per atom above the lowest, with another gap and another ranking of the magnetic orders.", "r²SCAN puts the filled 5f levels of plutonium too high and the empty ones too low, so the real gap may be much wider than r²SCAN's, as it was by 1.5 to 2 eV in our tests of three dioxides.", "r²SCAN+rVV10 can choose the wrong magnetic order, or give one to a crystal that really has none."], "caution": "The crystal's structure or ground state is in some doubt; see the notes after the results.", "values": {"band_gap_eV": 0.85, "gap_type": "indirect", "least_direct_gap_eV": 1.06, "band_gap_with_spin_orbit_eV": null}, "structure": {"cell": {"a": 7.24, "c": 6.038}, "sites": [["Hg", "1a", 0, 0, 0], ["Pu", "1d", "1/3", "2/3", 0.5], ["Sn", "1f", "2/3", "1/3", 0.5], ["Cl", "6l", 0.0105, 0.359, 0.2545]], "relaxed_in": "r²SCAN+rVV10", "starting_structure": "a calculated one from the Alexandria database"}, "ground_state": {"method": "r²SCAN+rVV10", "program": "dft", "energy_above_hull_meV_per_atom": 185, "band_gap_eV": 0.14, "magnetic_order": "antiferromagnetic"}, "notes_on_the_results": {"notes": ["The remaining notes are on the crystal's structure and ground state.", "The crystal's relaxation moved far from the starting structure.", "The crystal's strongest bonds, judged by their lengths, formed layers before its relaxation, and now form a three-dimensional network.", "The ground state's moments on plutonium are the spins alone, without the orbital moments that spin–orbit coupling brings. The real moments on plutonium, and their order, may be quite different, or they may vanish.", "In its magnetic order, a distortion strains the crystal by up to 0.6% and shifts atoms by up to 0.02 Å, which is averaged out in the structure that is given.", "A further run with spin–orbit coupling ended with markedly other moments than the ground state's, which may or may not be the coupling's doing."]}, "run_times": {"this_property": ["HSE06 single point with band energies, 2 runs (18 atoms, 18 k-points, bands at 7 k-points, spin-polarised): 10 to 15 min each on 32 vCPUs (Intel Xeon).", "PBEsol+U single point, 2 runs (18 atoms, 4 k-points, spin-polarised): 26 to 39 s each on 4 vCPUs (Intel Xeon).", "PBEsol+U search for the lowest filling of the orbitals (18 atoms, 4 k-points, spin-polarised, light settings): 92 s on 4 vCPUs (Intel Xeon).", "Together these used 14 vCPU-hours."]}}